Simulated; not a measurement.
{"formula": "Mg2NbBO6", "space_group": "Pnma", "property": "electric field gradients and quadrupole couplings", "method": {"name": "r²SCAN", "program": "dft", "known_error": "In our tests on 74 crystals, 83 quadrupole couplings of various elements lay typically 10% from the measured ones, and within 25% four times in five, though small ones can be far off."}, "notes": ["The gradients are for atoms at rest. Vzz is the tensor's principal value of largest size. A coupling is the size of eQVzz/h, for the isotope's tabulated quadrupole moment Q (Stone, IAEA, INDC(NDS)-0833, 2021). A site's number counts its element's sites in the structure's order.", "The remaining notes are on the crystal's structure and ground state.", "In a wide-gap oxide of Ti, V, Nb, Ta, Mo or W, the gap in r²SCAN is typically 0 to 15% below the measured edge of absorption, by our tests."], "caution": "Some of these results are doubtful; see the notes after them.", "structure": {"cell": {"a": 10.1, "b": 8.736, "c": 4.496}, "sites": [["Mg", "8d", 0.1361, 0.0675, 0.0253], ["Nb", "4c", 0.419, 0.25, 0.0256], ["B", "4c", 0.2248, 0.25, 0.5954], ["O", "4c", 0.0821, 0.25, 0.7193], ["O", "4c", 0.2251, 0.25, 0.2757], ["O", "8d", 0.0389, 0.5859, 0.7584], ["O", "8d", 0.2096, 0.6169, 0.2431]], "relaxed_in": "r²SCAN", "starting_structure": "a guess, made by putting other elements into another crystal's structure, and relaxing or resizing it with learned potentials"}, "values": {"sites": {"Mg": {"Vzz_1e21_V_per_m2": -0.65, "asymmetry": 0.8, "isotope": "25Mg", "quadrupole_coupling_size_MHz": 3.13, "highest_NQR_line_MHz": 0.855}, "Nb": {"Vzz_1e21_V_per_m2": 9.83, "asymmetry": 0.71, "isotope": "93Nb", "quadrupole_coupling_size_MHz": 76.1, "highest_NQR_line_MHz": 12.1}, "B": {"Vzz_1e21_V_per_m2": -0.65, "asymmetry": 0.96, "Vzz_axis": "towards a neighbouring O", "isotope": "11B", "quadrupole_coupling_size_MHz": 0.641, "highest_NQR_line_MHz": 0.366}, "O1": {"Vzz_1e21_V_per_m2": 5.94, "asymmetry": 0.38, "isotope": "17O", "quadrupole_coupling_size_MHz": 3.68, "highest_NQR_line_MHz": 1.07}, "O2": {"Vzz_1e21_V_per_m2": 6.49, "asymmetry": 0.25, "isotope": "17O", "quadrupole_coupling_size_MHz": 4.02, "highest_NQR_line_MHz": 1.19}, "O3": {"Vzz_1e21_V_per_m2": 2.0, "asymmetry": 0.16, "isotope": "17O", "quadrupole_coupling_size_MHz": 1.24, "highest_NQR_line_MHz": 0.369}, "O4": {"Vzz_1e21_V_per_m2": 4.83, "asymmetry": 0.57, "isotope": "17O", "quadrupole_coupling_size_MHz": 2.99, "highest_NQR_line_MHz": 0.849}}}, "ground_state": {"method": "r²SCAN", "program": "dft", "energy_above_hull_meV_per_atom": 1, "magnetic_order": "none"}, "notes_on_the_results": {"notes": ["By Löwdin's projections, B's p orbital along the axis of Vzz holds 0.63 electrons, and the two across it 0.59 each on average. These counts move charge from anions to cations, so they compare only between sites with like neighbours, and to about 0.03 electron. In our tests an imbalance of under 0.2 electron followed the gradient poorly.", "Where the asymmetry is near 1, Vzz's sign and axis say little."]}, "run_times": {"this_property": ["r²SCAN single point with electric field gradients (40 atoms, 108 k-points): 13 s on 16 vCPUs (AMD EPYC).", "r²SCAN single point (40 atoms, 108 k-points): 18 s on 16 vCPUs (AMD EPYC).", "Together these used 8.3 vCPU-minutes."]}}